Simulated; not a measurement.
{"formula": "ScHfTi2As2", "space_group": "I4mm", "property": "orbital make-up of the electronic states", "method": {"name": "r²SCAN, with Löwdin's projections of the states", "program": "our DFT code", "known_error": "In our tests on 61 crystals, our DFT code and VASP agreed within 0.05 eV on a centre and 1 point on a share nine times in ten, but another choice of orbitals often changes a share by 10 to 60% of itself, and typically moves a centre by 0.1 eV, or by 0.3 for an early metal's d and 0.7 for a metal's p."}, "notes": ["Our DFT code projects the states on free atoms' orbitals, made orthogonal by Löwdin's method, and our own script averages over energy, so counts and shares are approximate.", "A shell's centre is the mean energy of the middle 80% of its filled states, over all its element's atoms, and its marks are the means around their 10% and 90% points. Its count includes its share of the bonds, so a formally empty shell has one too.", "Energies are from the Fermi level, and states are counted down to −17 eV. A shell may have gaps between its marks, so its centre is a mean and needn't be a level. Weight in a distant band can pull a mark far out, and the centre too.", "Densities of states are of both spins, and are converged to about 5%, except beside narrow peaks and in dips. Those at the Fermi level are averaged over about 0.1 eV, so beside a steep edge they take in its tail.", "The rest of the states lies in shells that aren't named, such as most elements' outer s, or in no orbital, as between the atoms. Most metals' empty p shells aren't projected on, so their neighbours' counts and shares take in part of that weight.", "The d shell of Sc is wide enough to take in part of the neighbours' states, so its weight in the filled states and at the Fermi level can be too high.", "These states are calculated without spin–orbit coupling, which would split Hf 5d."], "caution": "The crystal's structure or ground state is in some doubt; see the notes after the results.", "values": {"filled_shells": {"Sc 3d": {"electrons_per_atom": 2.0, "centre_eV": -2.02, "lower_mark_eV": -6.6, "upper_mark_eV": -0.4}, "Hf 5d": {"electrons_per_atom": 3.3, "centre_eV": -2.38, "lower_mark_eV": null, "upper_mark_eV": -0.5}, "Ti 3d": {"electrons_per_atom": 3.0, "centre_eV": -1.66, "lower_mark_eV": -4.6, "upper_mark_eV": -0.5}, "As 4s": {"electrons_per_atom": 1.5, "centre_eV": -12.07, "lower_mark_eV": -12.8, "upper_mark_eV": -10.4}, "As 4p": {"electrons_per_atom": 3.9, "centre_eV": -4.19, "lower_mark_eV": -5.8, "upper_mark_eV": -2.7}}, "states_at_the_fermi_level_per_eV_per_atom": 0.41, "mean_states_per_eV_per_atom_in_ranges_from_the_fermi_level": {"−1.5 to 0 eV": 0.76, "−0.3 to 0 eV": 0.38, "0 to 0.3 eV": 0.6, "0 to 1.5 eV": 0.6}, "shares_at_the_fermi_level_percent": {"Ti 3d": 54, "Hf 5d": 23, "Sc 3d": 14, "As 4p": 3, "the rest": 5}, "states_at_the_fermi_level_per_eV_per_atom_of_its_element": {"Sc 3d": 0.35, "Hf 5d": 0.57, "Ti 3d": 0.67, "As 4s": 0.004, "As 4p": 0.042}}, "structure": {"cell": {"a": 3.781, "c": 14.707}, "sites": [["Sc", "2a", 0, 0, 0], ["Hf", "2a", 0, 0, 0.3569], ["Ti", "4b", 0, 0.5, 0.18], ["As", "2a", 0, 0, 0.5472], ["As", "2a", 0, 0, 0.8117]], "relaxed_in": "r²SCAN", "starting_structure": "a calculated one from the Open Quantum Materials Database"}, "ground_state": {"method": "r²SCAN", "program": "our DFT code", "energy_above_hull_meV_per_atom": 8, "magnetic_order": "antiferromagnetic"}, "notes_on_the_results": {"notes": ["Part of Hf 5d lies far down, among the s bands, which pull its lower mark down to −7.4 eV, so that isn't given as a value.", "Within 1.5 eV of the Fermi level the density of states, per eV and atom and averaged over about 0.1 eV, is highest (1.23) at −0.70 eV. It stays above half of that from −1.23 to −0.43 eV. Within 1.5 eV of the Fermi level it is lowest (0.37) at −0.25 eV.", "The remaining notes are on the crystal's structure and ground state.", "Only some starts reach its moments, and DFT often gives such a metal moments that the real one lacks, so this one's may not be real.", "In its magnetic order, a distortion shifts atoms by up to 0.02 Å, which is averaged out in the structure that is given."]}, "run_times": {"this_property": ["Our DFT code, r²SCAN single point with density of states (24 atoms, 5×5×5 k-mesh, 9×9×9 k-mesh for the density of states, spin-polarised): 13 min on 16 vCPUs (AMD EPYC)."]}}